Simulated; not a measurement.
{"formula": "CuGaO2", "space_group": "R-3m", "property": "the electronic and static permittivities, Born charges and optical vibrations at Γ", "method": {"name": "the dielectric response, starting from the crystal as relaxed in BLYP", "program": "our DFT code", "run_in": "BLYP", "as_run": ["Our DFT code calculated the response to a field and the vibrations at Γ by perturbation theory in BLYP, for the relaxed crystal. The k-mesh may be coarse for the vibrations. It wasn't refined further, since a small error in their forces would change the static permittivity by under 4%."], "by_quantity": ["birefringence: BLYP, of the electrons alone, at long wavelengths; in size", "refractive index: BLYP, of the electrons alone, at long wavelengths"], "in_general": "Perturbation theory gives the electronic permittivity and, except in most magnets, the Born charges. Where it can't take the ground state's functional, another stands in. Harmonic vibrations give the ions' part. Against measurements, r²SCAN's electronic permittivity was typically 5% off (HSE06's 2%), at worst 31% high or 66% low, and the top frequency 3%. Across 120 crystals, r²SCAN's static permittivity was typically 4% off below 20, and 21% above. Our DFT code gives the electrons' response and force constants. A repeat uses VASP. Our own scripts take slopes where runs give only forces or Berry phases, impose symmetry and sum rules, find the modes, and apply Gonze and Lee's formulas.", "caveats": ["In our tests r²SCAN's ε∞ was 7% above measurement in GaAs, but 29% in Cu₂O, whose band edge has d states."]}, "notes": ["Our DFT code calculated the response to a field and the vibrations at Γ by perturbation theory in BLYP, for the relaxed crystal. The k-mesh may be coarse for the vibrations. It wasn't refined further, since a small error in their forces would change the static permittivity by under 4%."], "caution": "Some of these results are doubtful; see the notes after them.", "values": {"electronic_permittivity": 5.63, "static_permittivity": 11.0, "refractive_index": 2.372, "birefringence": 0.218, "lowest_optical_vibration_at_Γ_in_cm⁻¹": 128, "highest_vibration_at_Γ_without_the_longitudinal_shift_in_cm⁻¹": 655, "highest_vibration_at_Γ_with_the_longitudinal_shift_in_cm⁻¹": 682}, "structure": {"cell": {"a": 3.061, "c": 17.427}, "sites": [["Cu", "3a", 0, 0, 0], ["Ga", "3b", 0, 0, 0.5], ["O", "6c", 0, 0, 0.1082]], "relaxed_in": "BLYP", "starting_structure": "a calculated one from the Materials Project"}, "notes_on_the_results": {"notes": ["Electronic permittivity ε∞, with the ions held: 5.97 in the plane of a and b and 4.95 along c, with a mean of 5.63. Well below the gap and above the vibrations, the mean gives a refractive index of 2.372, and the birefringence is 0.218, with the lower index for a field along c. In BLYP, whose gaps are usually too narrow, the least direct gap is only 1.38 eV, so the index and the figures that follow from it may be too large. In our tests r²SCAN's ε∞ was 7% above measurement in GaAs, but 29% in Cu₂O, whose band edge has d states.", "Born charges in e, as means over directions: Cu +0.93 (principal values +0.58, +0.58 and +1.63), Ga +3.24 (principal values +2.70, +3.50 and +3.50), O −2.08.", "Static permittivity, with the ions free and the cell held: 12.8 in the plane of a and b and 7.56 along c, with a mean of 11.0. Of the 5.42 that the ions add to the mean, 4.22 comes from the vibration at 338 cm⁻¹ (kinetic energy 78% O and 19% Ga) and 0.78 from that at 561 cm⁻¹ (80% O and 15% Cu). The lowest vibration that adds 0.1 or more is at 128 cm⁻¹ (59% Cu and 39% Ga), and adds 0.32. The polar vibrations' mean frequency, weighted by what each adds and taken over inverse squares, is 300 cm⁻¹.", "Optical vibrations at Γ, without the longitudinal shift, in cm⁻¹: 128* (×2), 321*, 333 (×2), 338* (×2), 561*, 655. Those marked * are infrared-active. The lowest one's kinetic energy is 59% Cu and 39% Ga, and the highest one's 100% O. With the field that a long polar wave brings, the highest frequency in any direction is 682 cm⁻¹, and that vibration's kinetic energy is 81% O and 10% Cu."], "on_the_method": {"caveats": ["In BLYP, whose gaps are usually too narrow, the least direct gap is only 1.38 eV, so the index and the figures that follow from it may be too large."]}}, "run_times": {"this_calculation": ["Our DFT code, BLYP DFPT Γ-point phonons, permittivity and Born charges with their ground state (4 atoms, 500 k-points, 500-point k-mesh for the density and further k-points of its own for the field's response): 15 s on 4 vCPUs (AMD EPYC)."]}}